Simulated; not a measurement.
{"formula": "Ta8WMo2", "space_group": "C2/m", "property": "plasma frequency and Fermi velocity", "method": {"name": "r²SCAN", "program": "The DFT code and BoltzTraP2 26.3.1", "known_error": "In our tests on 28 metals, its plasma frequencies missed the measured ones by 13% in the median and were mostly too high, most of all in the magnets Fe and FeSn, at 1.7 and 2.6 times the measured."}, "notes": ["BoltzTraP2 interpolated the bands from 13371 irreducible k-points. The sums over the Fermi surface are at 300 K, without spin–orbit coupling. The plasma frequency is Drude's, unscreened. All electrons are taken to have one mean free path λ, which isn't calculated. Correlations that make electrons heavier are left out."], "structure": {"cell": {"a": 13.388, "b": 4.629, "c": 7.074, "beta": 119.69}, "sites": [["Ta", "4i", 0.0945, 0, 0.4532], ["Ta", "4i", 0.1802, 0, 0.9209], ["Ta", "4i", 0.3628, 0, 0.8111], ["Ta", "4i", 0.4489, 0, 0.2733], ["W", "2a", 0, 0, 0], ["Mo", "4i", 0.2747, 0, 0.364]], "relaxed_in": "r²SCAN", "starting_structure": "a calculated one from the Alexandria database"}, "values": {"plasma_frequency_eV": 5.41, "rms_fermi_velocity_1e5_m_per_s": 4.8, "resistivity_times_mean_free_path_1e-16_ohm_m2": 8.83, "lowest_plasma_frequency_eV": 5.21, "highest_plasma_frequency_eV": 5.74, "resistivity_times_mean_free_path_along_best_axis_1e-16_ohm_m2": 8.18, "resistivity_times_mean_free_path_along_worst_axis_1e-16_ohm_m2": 9.22}, "ground_state": {"method": "r²SCAN", "program": "dft", "energy_above_hull_meV_per_atom": 7, "magnetic_order": "none"}, "notes_on_the_results": {"notes": ["The plasma frequency is 5.74 eV at 21° from the normal to the ab plane, 5.26 along [10−1] and 5.21 along b, with a root mean square of 5.41. On their own k-mesh, these sums have 0.84 states per eV and atom at the Fermi level.", "The resistivity times λ is 8.18 × 10⁻¹⁶ Ω m² at 24° from the normal to the ab plane, 9.17 at 4° from [10−1] and 9.22 along b, with a harmonic mean of 8.83."]}, "run_times": {"this_property": ["r²SCAN single point with band energies, 26 runs (11 atoms, 240 k-points): from 12 s (bands at 112 k-points) to 38 s (bands at 1,215 k-points) on 16 vCPUs (AMD EPYC), summing to 13 min.", "BoltzTraP2, band interpolation and Boltzmann transport, 4 runs (11 atoms, 9 bands): from 5 s (112 irreducible k-points) to 27 s (2,240 irreducible k-points) on 4 vCPUs (Intel Xeon), summing to 47 s.", "BoltzTraP2, band interpolation and Boltzmann transport, 2 runs (11 atoms, 9 bands): 1.8 min (6,298 irreducible k-points) and 10 min (13,371 irreducible k-points) on 32 vCPUs (AMD EPYC).", "Together these used 9.7 vCPU-hours."]}}